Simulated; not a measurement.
{"formula": "Ca2NbWO6", "space_group": "P2_1/c", "property": "relaxed structure and formation energy", "method": {"name": "r²SCAN+U (U = 3 eV on W)", "program": "dft", "known_error": "On oxides and halides with a U in our tests, it missed measured formation enthalpies by 0.03 eV per atom and volumes by 1% on average. Its competing phases and elements may have used any of our builds. Put on one zero, their energies agreed within 0.13 meV per atom in nine of ten, but about one magnetic run in fifty ended in another state."}, "notes": ["A learned potential took the relaxation's first steps, and DFT finished it. No distortion of lower symmetry was looked for, except any that an order of spins or orbitals brings, so the crystal may be unstable against one.", "The values with spin–orbit coupling rest on a further run, with no atom moved and the spins started along c. All the others leave it out.", "The hull is built from a list of measured and predicted phases of these elements, in the same method. Most of those were relaxed by a learned potential and then loosely by DFT, which in a few left the potential's cell as it was.", "The energies of the metals with a U, and of O₂, F₂ and Cl₂, each have a shift that is fitted to measured formation enthalpies.", "A label such as O1 counts that element's sites, in the structure's order.", "The formation energy is relative to fcc Ca, bcc Nb, W's fitted energy and O₂'s fitted energy.", "Our list of phases has no other structure of this formula, so none was compared.", "The formation energy isn't corrected for spin–orbit coupling.", "The gap in r²SCAN+U may be too narrow, but a U on Mo or W can also open a gap in a crystal that is really a metal.", "The magnetic orders were compared without spin–orbit coupling, which is strong on W, and can change which is lowest.", "r²SCAN+U can choose the wrong magnetic order, or give one to a crystal that really has none."], "caution": "Some of these results are doubtful; see the notes after them.", "structure": {"cell": {"a": 5.48, "b": 5.682, "c": 9.602, "beta": 125.04}, "sites": [["Ca", "4e", 0.2401, 0.0526, 0.7523], ["Nb", "2a", 0, 0, 0], ["W", "2d", 0.5, 0, 0.5], ["O", "4e", 0.1364, 0.2109, 0.4452], ["O", "4e", 0.2485, 0.6935, 0.4538], ["O", "4e", 0.3403, 0.0368, 0.243]], "relaxed_in": "r²SCAN+U (U = 3 eV on W)", "before_relaxation": {"source": "a guess, made by putting other elements into a known structure and scaling its cell", "space_group": "P2_1/c", "cell": {"a": 5.574, "b": 5.748, "c": 9.703, "beta": 124.79}, "sites": [["Ca", "4e", 0.2353, 0.0523, 0.7478], ["Nb", "2a", 0, 0, 0], ["W", "2d", 0.5, 0, 0.5], ["O", "4e", 0.1653, 0.1917, 0.453], ["O", "4e", 0.2589, 0.7157, 0.4459], ["O", "4e", 0.359, 0.0336, 0.2616]]}}, "values": {"formation_energy_eV_per_atom": -2.937, "energy_above_hull_meV_per_atom": 63, "band_gap_eV": 1.42, "gap_is_direct": false, "least_direct_gap_eV": 1.73, "density_g_per_cm3": 6.14, "volume_Å3_per_atom": 12.24, "magnetic_order": "antiferromagnetic", "kind_of_order_is_decided_in_this_method": true, "net_moment_μB_per_formula_unit": 0.0, "band_gap_with_spin_orbit_eV": 1.41, "dimensions_of_bonding": 3, "is_polar": false, "nearest_neighbours_Å": {"Nb–O": 1.99, "W–O": 2.1, "Ca–O": 2.33}, "neighbours": {"Ca": "8 O at 2.33 to 2.81 Å [1 more O at 3.25 Å]", "Nb": "6 O (4 at 1.99 and 2 at 2.00 Å) [NbO₆ octahedron]", "W": "6 O (4 at 2.10 and 2 at 2.12 Å) [WO₆ octahedron, angles 87 to 93°]", "O1": "1 Nb at 2.00 Å, 1 W at 2.12 Å and 3 Ca (1 at 2.37, 1 at 2.60 and 1 at 2.81 Å)", "O2": "1 Nb at 1.99 Å, 1 W at 2.10 Å (Nb–O–W 149°) and 3 Ca (1 at 2.37, 1 at 2.66 and 1 at 2.72 Å)", "O3": "1 Nb at 1.99 Å, 1 W at 2.10 Å and 2 Ca at 2.33 and 2.41 Å"}, "shortest_distances_of_other_pairs_Å": {"Ca–W": 3.2, "Ca–Nb": 3.23, "Ca–Ca": 3.85, "Nb–W": 3.93}, "lowest_mixture_of_other_formulas": [{"formula": "Ca4Nb2O9", "space_group": "P2_1/c", "share_of_atoms": 0.375, "formation_energy_eV_per_atom": -3.332, "structure_is_from": "the Materials Project"}, {"formula": "CaWO4", "space_group": "I4_1/a", "share_of_atoms": 0.3, "formation_energy_eV_per_atom": -2.815, "structure_is_from": "the Materials Project"}, {"formula": "Ca2Nb2O7", "space_group": "P2_1", "share_of_atoms": 0.275, "formation_energy_eV_per_atom": -3.294, "structure_is_from": "the Materials Project"}, {"formula": "W", "share_of_atoms": 0.05}], "energy_above_that_mixture_meV_per_atom": 63}, "notes_on_the_results": {"notes": ["Through its 8 O, Ca shares faces with 1 Nb and 1 W, edges with 4 Ca, 2 Nb and 2 W, and corners with 6 Ca, 1 Nb and 1 W. Through its 6 O, Nb shares faces with 2 Ca, edges with 4 Ca, and corners with 2 Ca and 6 W. Through its 6 O, W shares faces with 2 Ca, edges with 4 Ca, and corners with 2 Ca and 6 Nb.", "The lowest calculated mixture of competing phases rests on the fitted energy of W, with which that metal's compounds are usually off by 0.1 eV for each of its atoms, and seldom by over 0.3. Alloys and other metal-rich compounds of W are left out in r²SCAN+U, and one of them might lower the mixture.", "In rougher runs, whose k-points may differ, another magnetic order lies only 0.1 meV per W above the one that is given, and has a gap in r²SCAN+U that is about 0.4 eV wider.", "A non-collinear magnetic order, of which none was calculated, is likely to be lower.", "Occupations of the d shells' natural orbitals, out of 1 for each spin, with U = 3 eV on W: W, majority 0.96, 0.95, 0.93, 0.28 × 2 and minority 0.26, 0.25, 0.13, 0.12, 0.11.", "The band gap is indirect, from the zone-boundary point k = (0.5, 0.5, −1) to Γ. The least direct gap lies at the zone-boundary point k = (0.5, 0.5, −0.5). Here k is in the reciprocal axes of the conventional cell."]}, "run_times": {"relaxation_and_ground_state": ["The learned potential PET-MAD, first guess at the structure, which DFT may not use (20 atoms): 11 s on 4 vCPUs (AMD EPYC).", "r²SCAN+U single point, 9 runs (20 atoms): from 15 s (36 k-points, light settings) to 33 s (36 k-points, spin-polarised) on 4 vCPUs (AMD EPYC), summing to 3.3 min.", "r²SCAN+U single point, 10 runs (spin-polarised): from 10 s (20 atoms, 36 k-points, light settings) to 22 s (20 atoms, 150 k-points) on 16 vCPUs (AMD EPYC), summing to 2.6 min.", "r²SCAN+U search for the lowest filling of the orbitals (20 atoms, 12 k-points, spin-polarised, light settings): 50 s on 4 vCPUs (AMD EPYC).", "r²SCAN+U relaxation, 4 runs (20 atoms): from 20 s (36 k-points, spin-polarised, 5 steps) to 29 s (160 k-points, 7 steps) on 16 vCPUs (AMD EPYC), summing to 93 s.", "r²SCAN+U single point with band energies, 3 runs (20 atoms, spin-polarised): from 12 s (24 k-points, bands at 15 k-points) to 48 s (150 k-points, bands at 146 k-points) on 16 vCPUs (AMD EPYC), summing to 99 s.", "r²SCAN+U+SOC single point with band energies (20 atoms, 24 k-points, bands at 15 k-points): 75 s on 16 vCPUs (AMD EPYC).", "Together these used 2.2 vCPU-hours."]}}